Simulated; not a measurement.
{"formula": "AgCu2PSe4", "space_group": "I-42m", "property": "Bader charges", "method": {"name": "r²SCAN, with Bader's analysis of the density", "program": "our DFT code", "known_error": "In our tests on over 100 crystals, our DFT code's and VASP's mean charges of an element differed by 0.01 e in the median, and by about 0.3 e at most, in perchlorates, where our DFT code's match a calculation with all the electrons."}, "notes": ["A Bader charge is not an oxidation state: in a salt it's usually smaller, and in an alloy it also counts how the atoms share the space.", "Our own script averages the atoms' charges, and gives any maximum of the density on a bond between two like atoms of a non-metal or metalloid to those atoms.", "The remaining notes are on the crystal's structure and ground state.", "r²SCAN puts Cu's and Ag's filled d levels too high, so such a compound's gap is typically 0.6 to 1.1 eV too narrow, and can close."], "values": {"mean_charges_e": {"Ag": 0.35, "Cu": 0.44, "P": 0.47, "Se": -0.42}, "mean_basin_volumes_Å3": {"Ag": 22.4, "Cu": 15.0, "P": 16.1, "Se": 26.4}}, "structure": {"cell": {"a": 5.789, "c": 10.385}, "sites": [["Ag", "2a", 0, 0, 0], ["Cu", "4d", 0, 0.5, 0.25], ["P", "2b", 0, 0, 0.5], ["Se", "8i", 0.2215, 0.2215, 0.3693]], "relaxed_in": "r²SCAN", "starting_structure": "a calculated one from the Alexandria database"}, "ground_state": {"method": "r²SCAN", "program": "our DFT code", "energy_above_hull_meV_per_atom": 0, "magnetic_order": "none"}, "run_times": {"this_property": ["Our DFT code, r²SCAN single point with Bader charges (8 atoms, 245 k-points): 23 s on 4 vCPUs (Intel Xeon)."]}}